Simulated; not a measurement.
{"property": "hyperfine couplings of a paramagnetic defect, as ESR and ENDOR would see them", "host": "α-Al₂O₃", "formula": "Al2O3", "defect": "Mg on a site of Al next to N on a site of O", "symbol": "Mg_Al–N_O", "charge": 3, "spin_S": "1/2", "method": "Every coupling is calculated by DFT, and not measured, in the plane-wave PAW program VASP 6.6.1 (a patched build), with the tensors as in Szász, Hornos, Marsman and Gali (Phys. Rev. B 88, 075202). Each is under its method's name: the screened hybrid HSE06; DD-PBE0, an unscreened hybrid with a share of 1/ε∞ = 0.322 of exact exchange (with ε∞ from r²SCAN in our DFT code); the meta-GGA r²SCAN; or the GGA PBEsol. With less exact exchange a trapped carrier tends to spread further. The cell has 190 sites, on r²SCAN's lattice from our DFT code, with the Γ point alone, a cutoff of 405 eV and the PAW files Al_GW, Mg_pv, N and O. The starting structure and the spin came from an earlier search over sites, shapes and spins, in r²SCAN and HSE06 in our DFT code. HSE06 relaxed it at that spin, aiming at forces under 0.05 eV/Å. Each method was then made self-consistent at that one structure and spin, from HSE06's orbitals. The contact term includes VASP's perturbative term for the core's polarisation at N and O, which VASP finds with a GGA's potential in every method. It leaves out the frozen core's polarisation at Al and Mg. The calculation is scalar-relativistic, with no spin–orbit coupling, and so has no g shift and no orbital term. It has no vibrations either. Nuclear spins, moments and abundances are from EasySpin's table, after Stone (IAEA INDC(NDS)-0658 and 0650).", "lab_check": "For nuclei other than transition-metal guests' own, the method passed its check against 73 measured couplings of 45 centres: HSE06's median error in a coupling's size was 7%, with 65 within 30%. DD-PBE0's was 7%, r²SCAN's 10% and PBEsol's 19%. HSE06's median error in 16 measured quadrupole couplings' sizes was 8%, and 58 of 71 centres had the point group of their source's model. Signs weren't checked, and many of the measured values were read from abstracts or from others' tables. Another 8 measured centres have no finished calculation.", "known_error": "In tests in HSE06 on a few centres, the largest coupling of the atom with the most spin changed by up to 7% in a cell twice as large (5 centres, in SiC, AlN, Si₃N₄ and HfO₂), by up to 3% with a higher cutoff and finer grids (9 centres), and by under 1% when relaxed further (10). In the first two of those tests, weaker couplings changed by up to 11% and 6%. All of those were at the Γ point. For five more centres in smaller cells of InGaZnO₄, In₂O₃ and ZnO, three of them at a mean-value point, the higher cutoff and finer grids changed none by over 4%. In narrower gaps the spin reaches further, and the errors are larger: for Se⁺ in Si, in PBEsol, 512 sites on a mesh changed the nearest Si's coupling by about 20%, and a weaker one by over a factor of two. Each PAW file was tested on a few small radicals or free ions, against all-electron X2C in PySCF in the same functional, with the coupling's operator by our own code. Each isotope below has VASP's error in a for the worst test with s-like spin, and for the worst with pure p or d spin, whose a comes from polarisation alone, where there was such a test. Those errors are percentages of the all-electron HSE06 value, and a positive one lies on the side away from zero. With p or d spin, much of r²SCAN's and PBEsol's difference from HSE06 in a is this error in the core's treatment, so b and the atoms' spins compare the functionals more fairly. The field gradients weren't tested in that way. Quadrupole couplings of B, Zn, Ga, Ge and In may be somewhat off. Searching 61 defects again, with three times the random moves, found a lower state at 7 of their 183 stable charges (4%).", "definitions": "Couplings are for H = S·A·I, with the state's whole spin S, and include the sign of the isotope's magnetic moment. The isotropic part a is the contact term. The axial part b is half of the dipolar principal value of largest size, so an axial tensor has a + 2b along its axis and a − b across it. At g = 2, 28.0 MHz splits a line by 1 mT. Vzz is the electric field gradient's principal value of largest size, and η is |Vxx − Vyy|/|Vzz|. In the methods other than HSE06, b and Vzz are from the principal values whose axes lie nearest to HSE06's. An atom's spin is the net spin, in electrons, of all the space that is nearer to it than to any other atom, so a vacancy's is shared among its neighbours. The parts by angular momentum are those within its PAW sphere, which misses much of a diffuse orbital and can take in some of a neighbour's. Places are in Å from the defect's middle. They and the axes are in the Cartesian frame of the primitive cell below. A small v is a vacancy.", "notes": ["The quadrupole coupling of Al may be somewhat too small, through its PAW file."], "structure_in_HSE06": {"in_words": "One Mg lies between the sites, with 5 O at 1.89 to 2.16 Å and 1 N at 2.11 Å. One N lies between the sites, with 2 O at 1.34 to 1.35 Å and 1 Mg at 2.11 Å. A 6-fold site of Al is empty, 1.43 Å from the Mg and 1.01 Å from the N. A 4-fold site of O is empty, 1.84 Å from the Mg and 1.49 Å from the N. The two empty sites are 1.86 Å apart. Those two atoms are 2.11 Å apart. Of the host's other atoms, these have drawn apart: Al–O from 1.86 to 2.42 Å.", "atoms_as_element_x_y_z_spin": ["Mg 0.33 -0.62 0.97 0.01", "N -0.23 0.20 -0.89 0.65", "O 0.71 0.75 -1.68 0.16", "O -1.12 -0.42 -1.71 0.10", "O 2.13 -0.64 0.38 0.01", "O -0.72 -2.08 0.42 0.01", "O 1.06 -1.80 -1.95 0.01", "O 1.08 0.78 2.36 0.00", "O 1.02 -1.94 2.47 0.00", "Al -2.33 0.81 1.36 0.00", "Al 0.35 2.36 1.83 0.00", "O -1.28 -0.42 2.40 0.00", "Al 0.30 2.48 -0.99 0.01", "O 1.65 2.17 0.35 0.00", "O -0.45 3.40 0.41 0.00", "Al 0.31 -0.54 3.52 0.00", "Al 0.38 -0.63 -3.23 0.00", "O -1.35 2.06 2.49 0.00", "O -1.35 2.34 -1.76 0.01"]}, "spin_on_all_atoms_by_element": {"HSE06": {"Al": 0.03, "Mg": 0.01, "N": 0.65, "O": 0.31}, "DD-PBE0": {"Al": 0.03, "Mg": 0.01, "N": 0.67, "O": 0.3}, "r²SCAN": {"Al": 0.03, "Mg": 0.01, "N": 0.64, "O": 0.33}, "PBEsol": {"Al": 0.04, "Mg": 0.01, "N": 0.58, "O": 0.38}}, "isotopes": {"¹⁴N": {"I": "1", "γ/2π_MHz/T": 3.078, "Q_barn": 0.02044, "natural_abundance_percent": 99.632, "tests_on_radicals": {"with s-like spin": {"all_electron_a_in_HSE06_MHz": 127, "VASP's_error_percent": {"HSE06": 2, "r²SCAN": 13, "PBEsol": 5}}, "with pure p spin": {"all_electron_a_in_HSE06_MHz": 26.2, "VASP's_error_percent": {"HSE06": 6, "r²SCAN": 67, "PBEsol": 22}}, "VASP's_error_in_b_in_HSE06_percent": 3}}, "²⁵Mg": {"I": "5/2", "γ/2π_MHz/T": -2.608, "Q_barn": 0.199, "natural_abundance_percent": 10.0, "tests_on_radicals": {"with s-like spin": {"all_electron_a_in_HSE06_MHz": -177, "VASP's_error_percent": {"HSE06": 0, "r²SCAN": -6, "PBEsol": 0}}, "VASP's_error_in_b_in_HSE06_percent": 1}}, "¹⁷O": {"I": "5/2", "γ/2π_MHz/T": -5.774, "Q_barn": -0.0256, "natural_abundance_percent": 0.038, "tests_on_radicals": {"with s-like spin": {"all_electron_a_in_HSE06_MHz": -275, "VASP's_error_percent": {"HSE06": 3, "r²SCAN": 15, "PBEsol": 6}}, "with pure p spin": {"all_electron_a_in_HSE06_MHz": -58.8, "VASP's_error_percent": {"HSE06": 5, "r²SCAN": 69, "PBEsol": 19}}, "VASP's_error_in_b_in_HSE06_percent": 2}}, "²⁷Al": {"I": "5/2", "γ/2π_MHz/T": 11.103, "Q_barn": 0.1466, "natural_abundance_percent": 100.0, "tests_on_radicals": {"with s-like spin": {"all_electron_a_in_HSE06_MHz": 640, "VASP's_error_percent": {"HSE06": -1, "r²SCAN": -5, "PBEsol": 0}}, "with pure p spin": {"all_electron_a_in_HSE06_MHz": -118, "VASP's_error_percent": {"HSE06": 4, "r²SCAN": 11, "PBEsol": -4}}, "VASP's_error_in_b_in_HSE06_percent": 0}}}, "about_the_shells": "No symmetry was imposed on the runs. The approximate point group has those of the crystal's operations that keep the nearby atoms within 0.07 Å (0.2 Å in a flexible network, if its bonds match), and the main spins and their couplings within 15%, in HSE06 or on a mesh if one was run. Spins and tensors are averaged over it, since the supercell and its k-point often have less symmetry than the defect. Where they split like nuclei by more than that, the group found is too low. A shell is the nuclei of one element that lie about as far from the defect's middle and whose principal values match within about 5% of the largest, by symmetry or by chance. Its values are their mean, and its place, neighbours and axis are those of one of them. Only the defect's own atoms, those with the most spin and the most strongly coupled are given, and none that lies nearly as close to the defect's image in the next cell. The values are for one frozen structure, whose spin can be gathered on fewer atoms than ESR finds. A real centre that hops or tunnels between like distortions shows their average, and one on another of the host's sites may differ.", "approximate_point_group": "C1", "shells": [{"nucleus": "¹⁴N", "count": 1, "role": "the defect's own and the one with the most spin in HSE06", "place_Å": "-0.23 0.20 -0.89", "neighbours": "2 O at 1.34 to 1.35 Å and 1 Mg at 2.11 Å", "spin_on_each_atom": {"HSE06": 0.654, "DD-PBE0": 0.672, "r²SCAN": 0.638, "PBEsol": 0.58}, "spin_in_its_sphere_in_HSE06": {"s": 0.022, "p": 0.48}, "isotropic_a_MHz": {"HSE06": 40.9, "DD-PBE0": 45.4, "r²SCAN": 56.8, "PBEsol": 24.3}, "core's_part_of_a_in_HSE06_MHz": -40.0, "axial_b_MHz": {"HSE06": 40.5, "DD-PBE0": 41.5, "r²SCAN": 40.6, "PBEsol": 35.2}, "principal_values_in_HSE06_MHz": [122, 1.24, -0.38], "axis_of_b_in_HSE06": "-0.52 0.85 -0.09", "quadrupole_coupling_eQVzz/h_MHz": {"HSE06": 4.8, "DD-PBE0": 4.79, "r²SCAN": 4.86, "PBEsol": 4.81}, "η_in_HSE06": 0.35}, {"nucleus": "²⁵Mg", "count": 1, "role": "the defect's own", "place_Å": "0.33 -0.62 0.97", "from_the_nearest_atom_with_the_most_spin_Å": 2.11, "neighbours": "5 O at 1.89 to 2.16 Å and 1 N at 2.11 Å", "spin_on_each_atom": {"HSE06": 0.006, "DD-PBE0": 0.006, "r²SCAN": 0.005, "PBEsol": 0.007}, "spin_in_its_sphere_in_HSE06": {"p": 0.001, "d": 0.002}, "isotropic_a_MHz": {"HSE06": 0.82, "DD-PBE0": 0.82, "r²SCAN": 1.26, "PBEsol": 0.65}, "axial_b_MHz": {"HSE06": -0.67, "DD-PBE0": -0.68, "r²SCAN": -0.63, "PBEsol": -0.62}, "principal_values_in_HSE06_MHz": [1.55, 1.44, -0.53], "axis_of_b_in_HSE06": "0.15 -0.25 0.95", "quadrupole_coupling_eQVzz/h_MHz": {"HSE06": -14.8, "DD-PBE0": -14.8, "r²SCAN": -14.7, "PBEsol": -13.8}, "η_in_HSE06": 0.77}, {"nucleus": "¹⁷O", "count": 1, "place_Å": "0.71 0.75 -1.68", "from_the_nearest_atom_with_the_most_spin_Å": 1.34, "neighbours": "1 N at 1.34 Å and 2 Al at 1.90 to 2.10 Å", "spin_on_each_atom": {"HSE06": 0.16, "DD-PBE0": 0.155, "r²SCAN": 0.16, "PBEsol": 0.172}, "spin_in_its_sphere_in_HSE06": {"s": 0.003, "p": 0.123}, "isotropic_a_MHz": {"HSE06": -16.7, "DD-PBE0": -19.0, "r²SCAN": -24.7, "PBEsol": -7.06}, "core's_part_of_a_in_HSE06_MHz": 22.8, "axial_b_MHz": {"HSE06": -30.4, "DD-PBE0": -30.1, "r²SCAN": -29.8, "PBEsol": -30.4}, "principal_values_in_HSE06_MHz": [-77.5, 15.0, 12.5], "axis_of_b_in_HSE06": "-0.63 0.76 -0.17", "quadrupole_coupling_eQVzz/h_MHz": {"HSE06": -12.5, "DD-PBE0": -12.7, "r²SCAN": -12.5, "PBEsol": -11.6}, "η_in_HSE06": 0.53}, {"nucleus": "¹⁷O", "count": 1, "place_Å": "-1.12 -0.42 -1.71", "from_the_nearest_atom_with_the_most_spin_Å": 1.35, "neighbours": "1 N at 1.35 Å and 3 Al at 1.97 to 2.15 Å", "spin_on_each_atom": {"HSE06": 0.097, "DD-PBE0": 0.093, "r²SCAN": 0.099, "PBEsol": 0.107}, "spin_in_its_sphere_in_HSE06": {"s": 0.002, "p": 0.071}, "isotropic_a_MHz": {"HSE06": -11.8, "DD-PBE0": -13.2, "r²SCAN": -18.5, "PBEsol": -5.17}, "core's_part_of_a_in_HSE06_MHz": 13.6, "axial_b_MHz": {"HSE06": -19.7, "DD-PBE0": -19.5, "r²SCAN": -19.6, "PBEsol": -19.7}, "principal_values_in_HSE06_MHz": [-51.2, 9.08, 6.78], "axis_of_b_in_HSE06": "-0.62 0.79 -0.06", "quadrupole_coupling_eQVzz/h_MHz": {"HSE06": -12.3, "DD-PBE0": -12.5, "r²SCAN": -12.2, "PBEsol": -11.4}, "η_in_HSE06": 0.25}, {"nucleus": "²⁷Al", "count": 1, "place_Å": "-2.13 0.94 -2.71", "from_the_nearest_atom_with_the_most_spin_Å": 2.73, "neighbours": "6 O at 1.84 to 1.97 Å", "spin_on_each_atom": {"HSE06": 0.008, "DD-PBE0": 0.007, "r²SCAN": 0.008, "PBEsol": 0.009}, "spin_in_its_sphere_in_HSE06": {"s": 0.002, "p": 0.004, "d": 0.002}, "isotropic_a_MHz": {"HSE06": 17.8, "DD-PBE0": 17.3, "r²SCAN": 19.0, "PBEsol": 19.8}, "axial_b_MHz": {"HSE06": 2.38, "DD-PBE0": 2.33, "r²SCAN": 2.43, "PBEsol": 2.57}, "principal_values_in_HSE06_MHz": [22.5, 15.6, 15.1], "axis_of_b_in_HSE06": "0.55 -0.54 0.64", "quadrupole_coupling_eQVzz/h_MHz": {"HSE06": 3.29, "DD-PBE0": 3.31, "r²SCAN": 3.12, "PBEsol": 3.11}, "η_in_HSE06": 0.41}, {"nucleus": "¹⁷O", "count": 1, "place_Å": "-0.72 -2.08 0.42", "from_the_nearest_atom_with_the_most_spin_Å": 2.68, "neighbours": "3 Al at 1.83 to 1.90 Å and 1 Mg at 1.89 Å", "spin_on_each_atom": {"HSE06": 0.009, "DD-PBE0": 0.008, "r²SCAN": 0.012, "PBEsol": 0.015}, "spin_in_its_sphere_in_HSE06": {"p": 0.008}, "isotropic_a_MHz": {"HSE06": -2.33, "DD-PBE0": -2.36, "r²SCAN": -2.99, "PBEsol": -1.94}, "core's_part_of_a_in_HSE06_MHz": 1.33, "axial_b_MHz": {"HSE06": -1.99, "DD-PBE0": -1.87, "r²SCAN": -2.42, "PBEsol": -2.7}, "principal_values_in_HSE06_MHz": [-6.32, -0.41, -0.26], "axis_of_b_in_HSE06": "0.46 0.84 -0.29", "quadrupole_coupling_eQVzz/h_MHz": {"HSE06": -2.29, "DD-PBE0": -2.3, "r²SCAN": -2.2, "PBEsol": -2.12}, "η_in_HSE06": 0.77}, {"nucleus": "²⁷Al", "count": 1, "place_Å": "0.38 -0.63 -3.23", "from_the_nearest_atom_with_the_most_spin_Å": 2.56, "neighbours": "6 O at 1.79 to 2.15 Å", "spin_on_each_atom": {"HSE06": 0.002, "DD-PBE0": 0.002, "r²SCAN": 0.002, "PBEsol": 0.003}, "spin_in_its_sphere_in_HSE06": {"p": 0.001}, "isotropic_a_MHz": {"HSE06": 3.22, "DD-PBE0": 3.31, "r²SCAN": 2.87, "PBEsol": 3.0}, "axial_b_MHz": {"HSE06": 1.4, "DD-PBE0": 1.4, "r²SCAN": 1.37, "PBEsol": 1.36}, "principal_values_in_HSE06_MHz": [6.02, 1.96, 1.68], "axis_of_b_in_HSE06": "-0.25 0.39 0.89", "quadrupole_coupling_eQVzz/h_MHz": {"HSE06": 8.34, "DD-PBE0": 8.4, "r²SCAN": 8.01, "PBEsol": 7.95}, "η_in_HSE06": 0.3}, {"nucleus": "²⁷Al", "count": 1, "place_Å": "0.30 2.48 -0.99", "from_the_nearest_atom_with_the_most_spin_Å": 2.34, "neighbours": "5 O at 1.73 to 1.92 Å", "spin_on_each_atom": {"HSE06": 0.009, "DD-PBE0": 0.009, "r²SCAN": 0.009, "PBEsol": 0.013}, "spin_in_its_sphere_in_HSE06": {"p": 0.001, "d": 0.004}, "isotropic_a_MHz": {"HSE06": -3.32, "DD-PBE0": -4.3, "r²SCAN": -1.45, "PBEsol": 1.69}, "axial_b_MHz": {"HSE06": 1.13, "DD-PBE0": 1.08, "r²SCAN": 1.16, "PBEsol": 1.25}, "principal_values_in_HSE06_MHz": [-5.36, -3.54, -1.06], "quadrupole_coupling_eQVzz/h_MHz": {"HSE06": -5.42, "DD-PBE0": -5.48, "r²SCAN": -5.15, "PBEsol": -5.18}, "η_in_HSE06": 0.89}], "agreement_between_methods": {"about": "Each is against HSE06. The overlap is 1 − Σ|s − s′|/Σ(|s| + |s′|) over all atoms, and is 1 where their spins are the same. The counts and the mean are over the shells above that have a principal value of 5 MHz or more in HSE06, and the mean is of the changes' sizes, in the principal value whose axis lies nearest to that of HSE06's largest.", "DD-PBE0": {"overlap_of_the_atoms'_spins": 0.98, "shells_with_the_same_sign_of_a": "7 of 7", "same_strongest_shell": true, "mean_change_in_the_largest_principal_value_percent": 5}, "r²SCAN": {"overlap_of_the_atoms'_spins": 0.98, "shells_with_the_same_sign_of_a": "7 of 7", "same_strongest_shell": true, "mean_change_in_the_largest_principal_value_percent": 15}, "PBEsol": {"overlap_of_the_atoms'_spins": 0.93, "shells_with_the_same_sign_of_a": "6 of 7", "same_strongest_shell": true, "mean_change_in_the_largest_principal_value_percent": 24}}, "host_crystal": {"space_group": "R-3c", "primitive_cell_Å": ["-4.7596 0.0000 0.0000", "2.3798 -4.1219 0.0000", "-2.3798 1.3740 4.3321"], "supercell_matrix": [[-2, -3, -1], [0, 2, -1], [3, 0, -1]], "nearest_image_Å": 12.7}, "run_times": ["a rough start in PBEsol or PBEsol+U, an HSE06 relaxation, and the couplings in HSE06 and then in the three other methods, in VASP (190 atoms): 3,509 s on 16 vCPUs (Intel Xeon)."]}